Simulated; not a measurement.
{"formula": "V2FeRh3", "space_group": "Cmmm", "property": "plasma frequency and Fermi velocity", "method": {"name": "r²SCAN", "program": "The DFT code and BoltzTraP2 26.3.1", "known_error": "In our tests on 28 metals, its plasma frequencies missed the measured ones by 13% in the median and were mostly too high, most of all in the magnets Fe and FeSn, at 1.7 and 2.6 times the measured."}, "notes": ["BoltzTraP2 interpolated the bands from 1043 irreducible k-points. The sums over the Fermi surface are at 300 K, without spin–orbit coupling. The plasma frequency is Drude's, unscreened. All electrons are taken to have one mean free path λ, which isn't calculated. Correlations that make electrons heavier are left out.", "These are the figures of the magnetic order that is given, and can change much with that order.", "The remaining notes are on the crystal's structure and ground state.", "r²SCAN can give a metal moments that are too large, or that the real one lacks, and can choose the wrong order."], "structure": {"cell": {"a": 3.846, "b": 11.604, "c": 3.59}, "sites": [["V", "4i", 0, 0.3378, 0], ["Fe", "2a", 0, 0, 0], ["Rh", "2c", 0.5, 0, 0.5], ["Rh", "4j", 0, 0.1667, 0.5]], "relaxed_in": "r²SCAN", "starting_structure": "a calculated one from the Alexandria database"}, "values": {"plasma_frequency_eV": 4.86, "rms_fermi_velocity_1e5_m_per_s": 4.5, "resistivity_times_mean_free_path_1e-16_ohm_m2": 10.0, "lowest_plasma_frequency_eV": 4.4, "highest_plasma_frequency_eV": 5.43, "resistivity_times_mean_free_path_along_best_axis_1e-16_ohm_m2": 8.14, "resistivity_times_mean_free_path_along_worst_axis_1e-16_ohm_m2": 11.9, "spin_polarisation_of_current_percent": -18}, "ground_state": {"method": "r²SCAN", "program": "dft", "energy_above_hull_meV_per_atom": 0, "magnetic_order": "ferrimagnetic"}, "notes_on_the_results": {"notes": ["The plasma frequency is 5.43 eV along a, 4.70 along c and 4.40 along b, with a root mean square of 4.86.", "The resistivity times λ is 8.14 × 10⁻¹⁶ Ω m² along a, 10.9 along c and 11.9 along b, with a harmonic mean of 10.0.", "The mean plasma frequency is 3.12 eV for the majority spin and 3.73 eV for the minority spin, which add in squares. In these sums the two spins have 0.19 and 0.41 states per eV and atom, with root-mean-square velocities of 5.16 and 4.17 × 10⁵ m/s. With one relaxation time, the current's spin polarisation is 18%, in favour of the minority spin."]}, "run_times": {"this_property": ["r²SCAN single point with band energies, 6 runs (6 atoms, 1,080 k-points, spin-polarised): from 15 s (bands at 165 k-points) to 18 s (bands at 320 k-points) on 16 vCPUs (AMD EPYC), summing to 98 s.", "BoltzTraP2, band interpolation and Boltzmann transport, 3 runs (6 atoms, 16 bands): from 11 s (165 irreducible k-points) to 18 s (1,043 irreducible k-points) on 4 vCPUs (AMD EPYC), summing to 42 s.", "Together these used 29 vCPU-minutes."]}}